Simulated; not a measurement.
{"material": "amorphous SiO₂/largely crystalline HfO₂ with an oxide layer of 75% Li and 25% Mo", "family": "dipole layers between amorphous silica and largely crystalline hafnia", "design": {"dopant": "Mo", "codopant": "Li", "share": 75}, "added_cations_1e14_per_cm2": {"Li": 5.44, "Mo": 1.81}, "method": "Learned potentials made this structure. NEP89 quenched the two films, and PET-MAD relaxed them, and then, with every mass set to 25 u, melted the middle of the stack at 5000 K, held it at 3200 K for 4.5 ps, cooled it to 1400 K in 9 ps and then to 100 K, and relaxed it. r²SCAN at 500 eV (PAW, Γ point, dipole correction) then relaxed it for up to 12 steps, towards 0.12 eV/Å. Atoms tagged 0 stayed where the potentials put them, and those tagged 2 moved as one body. The undoped stacks' and crystalline oxides' values were calculated beforehand in the DFT code, with the same PAW files. A threshold shift is the vacuum step of a blank, which is the same stack with a layer of HfO₂, less this stack's.", "check_against_measurements": "This method missed its check: for six elements, differences between mean shifts were 0.32 V off, where 0.25 was allowed and predicting no change gives 0.44. That supports a large change's direction, and not its size. The other quantities are unchecked. No measured shift was compared for Li. No measured shift was compared for Mo.", "limits": "There is no silicon channel, gate metal or fixed charge, and the layer was put at the interface by hand. The potentials have no explicit long-range electrostatics. PET-MAD's energies favour large dipoles more than r²SCAN's do, so it probably exaggerates differences between layers. The slab's free faces can set its gap. The melt's height is fixed by an assumed volume for each oxide, which the added thickness mostly repeats.", "note": "This is one small glass. Its step scatters from glass to glass by 0.6 to 1.2 V, depending on the layer, so only the mean of many is a prediction. A state's shares are as the DFT code divides it among the atoms, and another division would give other shares.", "zero_of_the_shifts": "The blank only adds HfO₂ to HfO₂, which should shift nothing, yet its vacuum step lies 0.26 ± 0.05 V from that of the stack with no layer, for an unknown cause. So the zero of these shifts is unsure by about that much, and those from the blank were mostly more negative than the measured ones.", "threshold_shift_of_all_cells_V": {"mean": -0.818, "standard_error": 0.082, "cells": 128, "mean_from_the_stack_with_no_layer": -0.553}, "r2SCAN": {"vacuum_step_hafnia_less_silica_eV": 0.112, "slab_gap_eV": 3.108, "highest_filled_state_shares": {"O": 0.95, "Si": 0.0, "Hf": 0.05, "Li": 0.0, "Mo": 0.0}, "lowest_empty_state_shares": {"O": 0.37, "Si": 0.0, "Hf": 0.05, "Li": 0.01, "Mo": 0.57}, "threshold_shift_V": -1.934, "largest_force_left_eV_per_angstrom": 0.093, "dopants": {"Li": {"effective_coordination_number": 3.17, "oxygen_bond_angstrom": 1.957, "share_of_its_oxygens_on_Si": 0.47, "share_of_its_oxygens_on_Hf": 0.68}, "Mo": {"effective_coordination_number": 3.94, "oxygen_bond_angstrom": 1.784, "share_of_its_oxygens_on_Si": 0.0, "share_of_its_oxygens_on_Hf": 0.75}}, "Si_O_Si_bridges": 44, "oxygens_on_one_Si": 8, "O_O_bonds": 0}, "structure_from_the_learned_potentials": {"cell_angstrom": [10.5, 10.5, 28.0], "elements": "O O Si O O O O O O Si Si Si Si O O Si O Si O O O Si Si O O Si O O Si O O O O Si O Si Si O O Si O O O O O O O O Si O O O Si O O O O Si Si Si Si O Si Si O O O O O Si O O Hf O O Hf O Hf Hf O O O Hf Hf O O Hf O Hf O Hf O O O Hf O Hf O O O O O Hf O O O O O O O O O O O O O O O O Hf O O Hf Hf O O O Hf O O Hf Hf O O O Hf O O Hf Hf O Hf Hf Hf O O Li O Li Mo Li Li O O O Li O Mo Li O O", "tags": "11001001010010001110111011101010100111100110100101100101011000010011101021212121212121112222221211111221222211121111211111121122221122221221212211111111111111111", "positions_angstrom": [[1.531, 3.827, 11.551], [4.411, 8.606, 9.768], [0.344, 5.976, 6.067], [9.718, 9.804, 5.255], [3.792, 3.782, 10.129], [4.152, 6.838, 7.754], [7.251, 0.693, 5.139], [9.791, 5.162, 10.804], [0.529, 8.757, 7.374], [8.232, 8.974, 10.164], [0.458, 9.596, 8.746], [3.5, 6.407, 6.326], [5.827, 5.92, 11.624], [6.832, 5.11, 6.617], [0.654, 3.058, 7.798], [5.507, 4.121, 6.485], [7.091, 10.041, 9.621], [9.064, 9.745, 12.746], [7.938, 5.129, 9.07], [6.113, 8.684, 7.759], [2.093, 1.914, 9.896], [5.324, 3.878, 9.604], [8.425, 5.941, 10.41], [4.323, 5.068, 5.87], [0.055, 9.498, 12.126], [1.554, 9.436, 11.562], [5.32, 4.85, 12.743], [5.189, 3.599, 7.993], [0.726, 2.069, 9.075], [5.562, 2.706, 5.613], [7.472, 5.932, 11.727], [8.28, 10.356, 7.343], [4.663, 10.101, 12.022], [6.818, 10.139, 8.026], [4.544, 0.043, 5.223], [2.764, 2.924, 10.964], [3.639, 0.703, 12.786], [8.314, 7.414, 9.753], [9.575, 9.525, 9.534], [5.759, 1.071, 5.776], [3.595, 9.379, 7.374], [5.215, 7.395, 11.928], [6.451, 2.899, 10.154], [9.48, 6.137, 6.996], [3.64, 2.231, 12.147], [8.721, 3.647, 7.347], [3.735, 7.748, 5.364], [1.542, 9.314, 9.923], [0.486, 8.895, 5.74], [10.088, 2.648, 10.138], [0.493, 6.959, 12.39], [1.92, 6.02, 6.544], [4.563, 8.34, 8.178], [7.472, 4.246, 14.323], [1.916, 9.595, 5.295], [5.545, 5.456, 10.102], [0.292, 7.362, 5.17], [4.281, 8.609, 11.39], [6.069, 3.743, 13.752], [8.717, 0.44, 5.871], [3.476, 9.358, 5.745], [0.119, 4.393, 5.588], [10.071, 3.192, 6.582], [10.39, 3.744, 11.405], [9.642, 1.796, 5.87], [0.574, 0.648, 8.37], [2.742, 8.329, 11.886], [2.158, 0.253, 12.303], [6.488, 2.322, 13.102], [8.234, 5.179, 7.484], [8.03, 8.995, 11.735], [5.866, 0.78, 7.373], [6.634, 5.883, 21.334], [1.132, 5.622, 17.038], [4.885, 6.996, 21.043], [8.21, 4.425, 18.748], [6.633, 4.51, 22.806], [4.882, 4.762, 18.603], [1.386, 3.219, 22.434], [8.835, 8.107, 16.993], [3.136, 4.51, 22.805], [9.807, 0.825, 15.165], [8.385, 8.469, 22.43], [4.691, 9.907, 18.659], [1.388, 9.724, 20.847], [3.644, 3.561, 17.565], [6.934, 1.553, 17.531], [1.009, 3.008, 17.563], [3.134, 5.883, 21.331], [3.134, 9.76, 22.806], [10.135, 0.636, 21.33], [10.135, 4.512, 22.807], [3.135, 2.069, 22.861], [6.635, 7.319, 22.859], [10.154, 1.573, 17.116], [1.386, 4.474, 20.85], [1.502, 9.57, 18.732], [10.096, 5.299, 19.173], [9.689, 3.183, 15.72], [10.157, 0.421, 19.195], [0.955, 8.292, 14.984], [8.383, 4.474, 20.851], [8.385, 3.219, 22.433], [2.092, 5.51, 14.292], [10.135, 2.071, 22.858], [3.134, 7.319, 22.856], [4.885, 1.748, 21.043], [10.135, 7.322, 22.858], [8.699, 2.571, 18.155], [0.867, 10.342, 16.974], [5.341, 6.095, 17.116], [8.383, 9.724, 20.846], [10.417, 8.329, 18.916], [8.141, 5.641, 17.123], [6.541, 8.465, 18.091], [3.08, 0.474, 19.26], [8.384, 6.998, 21.042], [3.235, 8.662, 18.229], [6.68, 5.709, 19.285], [9.85, 9.391, 15.765], [8.924, 8.899, 14.104], [6.675, 0.329, 19.19], [3.87, 2.292, 15.973], [6.634, 0.633, 21.333], [6.349, 3.355, 18.274], [8.54, 0.111, 17.21], [10.134, 9.762, 22.799], [1.386, 8.469, 22.43], [4.884, 9.721, 20.849], [1.386, 1.751, 21.043], [0.846, 4.214, 15.655], [1.482, 4.59, 18.676], [4.886, 4.472, 20.848], [6.636, 2.069, 22.859], [6.636, 9.76, 22.805], [4.885, 8.467, 22.432], [4.069, 0.833, 14.328], [8.385, 1.75, 21.042], [3.134, 0.633, 21.334], [8.538, 2.316, 14.176], [1.384, 6.999, 21.041], [8.674, 9.36, 18.766], [10.134, 5.884, 21.334], [4.886, 3.218, 22.432], [3.133, 5.618, 19.243], [8.557, 0.761, 12.796], [10.126, 6.769, 17.747], [4.88, 3.553, 14.862], [8.128, 3.088, 9.366], [0.821, 6.76, 14.037], [6.755, 1.58, 11.44], [8.109, 5.955, 14.245], [4.939, 0.841, 17.177], [7.116, 1.682, 15.575], [9.727, 3.322, 12.771], [3.328, 4.141, 13.758], [10.002, 5.776, 14.724], [6.901, 7.01, 16.954], [6.024, 0.823, 14.271], [2.221, 2.902, 15.092], [6.827, 7.353, 15.291]]}, "structure_after_r2SCAN": {"cell_angstrom": [10.5, 10.5, 28.0], "elements": "O O Si O O O O O O Si Si Si Si O O Si O Si O O O Si Si O O Si O O Si O O O O Si O Si Si O O Si O O O O O O O O Si O O O Si O O O O Si Si Si Si O Si Si O O O O O Si O O Hf O O Hf O Hf Hf O O O Hf Hf O O Hf O Hf O Hf O O O Hf O Hf O O O O O Hf O O O O O O O O O O O O O O O O Hf O O Hf Hf O O O Hf O O Hf Hf O O O Hf O O Hf Hf O Hf Hf Hf O O Li O Li Mo Li Li O O O Li O Mo Li O O", "tags": "11001001010010001110111011101010100111100110100101100101011000010011101021212121212121112222221211111221222211121111211111121122221122221221212211111111111111111", "positions_angstrom": [[1.545, 3.802, 11.518], [4.429, 8.578, 9.762], [0.344, 5.976, 6.067], [9.718, 9.804, 5.255], [3.824, 3.729, 10.143], [4.152, 6.838, 7.754], [7.251, 0.693, 5.139], [9.813, 5.135, 10.771], [0.529, 8.757, 7.374], [8.245, 8.96, 10.164], [0.458, 9.596, 8.746], [3.5, 6.407, 6.326], [5.863, 5.873, 11.639], [6.832, 5.11, 6.617], [0.654, 3.058, 7.798], [5.507, 4.121, 6.485], [7.1, 10.028, 9.618], [9.095, 9.653, 12.75], [7.94, 5.129, 9.063], [6.113, 8.684, 7.759], [2.108, 1.892, 9.88], [5.347, 3.846, 9.61], [8.453, 5.932, 10.399], [4.323, 5.068, 5.87], [0.072, 9.401, 12.096], [1.576, 9.372, 11.552], [5.395, 4.791, 12.759], [5.189, 3.599, 7.993], [0.737, 2.063, 9.072], [5.562, 2.706, 5.613], [7.505, 5.906, 11.708], [8.28, 10.356, 7.343], [4.672, 10.048, 11.991], [6.818, 10.139, 8.026], [4.544, 0.043, 5.223], [2.779, 2.884, 10.967], [3.665, 0.637, 12.779], [8.35, 7.404, 9.734], [9.574, 9.538, 9.528], [5.759, 1.071, 5.776], [3.595, 9.379, 7.374], [5.239, 7.346, 11.924], [6.491, 2.868, 10.123], [9.48, 6.137, 6.996], [3.629, 2.168, 12.15], [8.721, 3.647, 7.347], [3.735, 7.748, 5.364], [1.552, 9.29, 9.905], [0.486, 8.895, 5.74], [10.095, 2.63, 10.123], [0.582, 6.841, 12.369], [1.92, 6.02, 6.544], [4.563, 8.34, 8.178], [7.554, 4.165, 14.347], [1.916, 9.595, 5.295], [5.555, 5.417, 10.117], [0.292, 7.362, 5.17], [4.301, 8.555, 11.382], [6.155, 3.673, 13.76], [8.717, 0.44, 5.871], [3.476, 9.358, 5.745], [0.119, 4.393, 5.588], [10.071, 3.192, 6.582], [10.406, 3.724, 11.387], [9.642, 1.796, 5.87], [0.574, 0.648, 8.37], [2.763, 8.261, 11.851], [2.174, 0.17, 12.334], [6.556, 2.267, 13.074], [8.234, 5.179, 7.484], [8.036, 8.946, 11.732], [5.866, 0.78, 7.373], [6.757, 5.724, 21.322], [1.262, 5.504, 17.04], [5.008, 6.837, 21.031], [8.334, 4.29, 18.737], [6.756, 4.351, 22.794], [5.002, 4.612, 18.599], [1.51, 3.06, 22.422], [8.953, 7.981, 16.988], [3.259, 4.351, 22.793], [9.899, 0.717, 15.145], [8.509, 8.31, 22.418], [4.803, 9.771, 18.646], [1.511, 9.566, 20.835], [3.759, 3.423, 17.562], [7.049, 1.422, 17.521], [1.134, 2.885, 17.542], [3.257, 5.724, 21.319], [3.258, 9.601, 22.794], [10.258, 0.477, 21.318], [10.258, 4.354, 22.795], [3.259, 1.91, 22.848], [6.759, 7.16, 22.847], [10.278, 1.455, 17.092], [1.51, 4.315, 20.838], [1.616, 9.43, 18.716], [10.215, 5.162, 19.161], [9.826, 3.074, 15.688], [10.269, 0.29, 19.172], [1.053, 8.2, 14.932], [8.507, 4.315, 20.839], [8.509, 3.06, 22.421], [2.213, 5.412, 14.281], [10.258, 1.912, 22.846], [3.258, 7.16, 22.844], [5.008, 1.589, 21.031], [10.258, 7.163, 22.846], [8.817, 2.448, 18.112], [0.96, 10.199, 16.954], [5.456, 5.931, 17.099], [8.507, 9.565, 20.834], [10.528, 8.201, 18.92], [8.264, 5.511, 17.112], [6.651, 8.321, 18.103], [3.197, 0.336, 19.244], [8.508, 6.84, 21.03], [3.35, 8.535, 18.201], [6.806, 5.58, 19.264], [9.939, 9.279, 15.75], [8.985, 8.791, 14.096], [6.799, 0.19, 19.169], [3.977, 2.17, 15.968], [6.758, 0.474, 21.321], [6.474, 3.214, 18.29], [8.649, -0.012, 17.185], [10.258, 9.603, 22.787], [1.51, 8.31, 22.418], [5.008, 9.562, 20.837], [1.51, 1.592, 21.031], [0.971, 4.121, 15.647], [1.608, 4.46, 18.666], [5.009, 4.313, 20.836], [6.759, 1.91, 22.847], [6.759, 9.601, 22.793], [5.009, 8.308, 22.42], [4.155, 0.747, 14.301], [8.508, 1.591, 21.03], [3.258, 0.475, 21.322], [8.631, 2.226, 14.186], [1.508, 6.84, 21.029], [8.787, 9.236, 18.752], [10.257, 5.726, 21.322], [5.009, 3.059, 22.42], [3.259, 5.476, 19.234], [8.614, 0.677, 12.808], [10.232, 6.639, 17.749], [4.974, 3.455, 14.87], [8.162, 3.096, 9.353], [0.929, 6.653, 14.016], [6.86, 1.56, 11.426], [8.22, 5.86, 14.396], [5.05, 0.711, 17.158], [7.209, 1.572, 15.555], [9.75, 3.276, 12.742], [3.428, 4.03, 13.797], [10.12, 5.673, 14.727], [7.003, 6.866, 16.976], [6.11, 0.748, 14.231], [2.334, 2.788, 15.081], [6.935, 7.239, 15.316]]}, "run_times": ["melt and quench of 2 cells with the learned potential PET-MAD, 64 runs (161 atoms): 2,026 to 5,312 s each on 4 vCPUs (AMD EPYC, Intel Xeon).", "r²SCAN relaxation, 128 runs (161 atoms): 101 to 1,311 s each on 16 vCPUs (AMD EPYC, Intel Xeon).", "HSE06 single point, 4 runs (161 atoms): 416 to 1,036 s each on 16 vCPUs (AMD EPYC, Intel Xeon)."]}